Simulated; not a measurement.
{"title": "The resistivity that dilute La adds to Rh", "method": "Plane-wave PAW DFT in our DFT code, at 570 eV with a Fermi–Dirac smearing of 0.1 eV. In a small cell of 64 sites, r²SCAN relaxed each defect from one or more shaken starts with no symmetry, and the lowest end was searched for lower electronic and magnetic states in each functional but LAK, which is run without spin, and only where r²SCAN finds no moment. A moment that gains under 0.01 eV is dropped. That form, and up to two within 0.2 eV of it, were then relaxed with their symmetry held in a large cell of 216 sites at the crystal's own lattice, which chose between them. The resistivity is that of a lone defect in the infinite metal, to all orders in the large cell's self-consistent potential (on 4×4×4 k-points), and is averaged over its equivalent sites and orientations. One at.% is one defect for each 100 of the crystal's atoms. PBEsol, RPBE and LAK take the same structure, scaled to their own volume of the crystal. It's the cold, dilute limit, with no phonons, clusters or Kondo effect, and with no spin–orbit coupling unless that is named.", "our tests": "In our r²SCAN tests on about ten symmetric defects in six good metals, a denser mesh or a smearing of 0.04 eV changed the resistivity by at most 2%, and a cell of half the size by at most 4% (or 5% for one very weak scatterer). On 28 impurities' places, about twice as many fresh starts of the same kinds found nothing lower by more than about 0.01 eV, but other kinds of start often did. The functionals' spread is no bound on the error. Where H, B, C, N, O, F, P, S, Cl or Ar stands for a host atom, it was also searched from farther off that site. That found a lower form or pair at about one site in five, as their records say. Other guests had that search only in a few roomy hosts. About 600 of the searched sites also had a wider search in VASP, which led to a still lower form or pair at about 4% of them, so some of the rest probably have one too.", "lab check": "This method passed its lab check on elemental metals. The main method differed from the measured residual resistivities of 67 solutes and vacancies, in 12 elemental metals, by 30% on average, where our limit for passing is 35%. The 6 vacancies were off by a factor of 1.6 on average (5 too high), and the 12 solutes in cobalt by a factor of 1.6 on average (11 too low). The worst was a magnetic solute, too low by a factor of 4.9 in r²SCAN, but within a quarter in three other functionals. The main method differed from 6 less certain values, among them Ru's only two, by a factor of 2.3 on average. We found no measurement for Rh, Ir or a compound.", "host": {"formula": "Rh", "structure": "fcc", "space group": "Fm-3m (225)", "a, b and c in r²SCAN, Å": [3.802, 3.802, 3.802]}, "defects": [{"defect": "La on the Rh site", "the added resistivity in the dilute limit, in µΩ·cm per at.%, as a mean over directions": {"r²SCAN": 3.59, "PBEsol": 3.69, "RPBE": 3.61, "LAK": 3.5}, "the methods' range, as % of their mean": 5, "that resistivity from the small cell, in r²SCAN": {"relaxed": 3.37, "with the host's atoms left on their sites": 3.19}, "the relaxed defect, in r²SCAN": {"nearest atoms' distances from it, Å (and those of their sites in the perfect crystal)": ["12 Rh at 2.79 (2.69)"], "largest move of a host atom, Å": 0.1, "swelling of the crystal at a fixed number of sites, Å³, from the stress": 14.1, "Bader charge, e": 1.2}, "search": {"starts": 1}, "doubts": ["Some of these results are doubtful; see the notes after them."], "notes_on_the_results": {"doubts": ["Its r²SCAN energy of formation is about 0.3 eV lower than in the small cell, and so may not have converged."]}}], "series": ["The resistivity of La in place of an atom in conductors for wiring", "The resistivity of foreign atoms on the Rh site of Rh"], "structures, in r²SCAN": {"crystal": {"primitive vectors, Å": [[0.0, 1.9011, 1.9011], [1.9011, 0.0, 1.9011], [1.9011, 1.9011, 0.0]], "atoms, Å": ["Rh 0 0 0"], "supercell, in primitive vectors": [[6, 0, 0], [0, 6, 0], [0, 0, 6]]}, "La on the Rh site": {"place in the crystal, Å": [0.0, 0.0, 0.0], "nearest atoms, from there": ["La 0 0 0", "Rh 1.971 1.971 0", "Rh -1.971 -1.971 0", "Rh 1.971 0 1.971", "Rh 0 -1.971 1.971", "Rh -1.971 0 -1.971", "Rh 0 1.971 -1.971", "Rh 0 1.971 1.971", "Rh -1.971 0 1.971", "Rh -1.971 1.971 0", "Rh 0 -1.971 -1.971", "Rh 1.971 0 -1.971", "Rh 1.971 -1.971 0", "Rh 0 0 3.793", "Rh 0 3.793 0", "Rh -3.793 0 0", "Rh 3.793 0 0", "Rh 0 -3.793 0", "Rh 0 0 -3.793"]}}, "run_times": ["r²SCAN relaxation of the perfect crystal in our DFT code (1 atoms): 4 s on 8 vCPUs (AMD EPYC).", "r²SCAN relaxations from several starts, without symmetry, in our DFT code (64 atoms): 1,478 s on 16 vCPUs (Intel Xeon 6975P-C).", "r²SCAN search for lower electronic states in our DFT code (64 atoms): 856 s on 16 vCPUs (Intel Xeon 6975P-C).", "PBEsol stresses of the perfect crystal, for its volume, in our DFT code (1 atoms): 6 s on 8 vCPUs (AMD EPYC).", "PBEsol search for lower electronic states in our DFT code (64 atoms): 254 s on 16 vCPUs (Intel Xeon).", "RPBE stresses of the perfect crystal, for its volume, in our DFT code (1 atoms): 6 s on 8 vCPUs (AMD EPYC).", "RPBE search for lower electronic states in our DFT code (64 atoms): 197 s on 16 vCPUs (AMD EPYC).", "r²SCAN relaxation in our DFT code (216 atoms): 154 s on 16 vCPUs (AMD EPYC).", "r²SCAN residual resistivity in our DFT code, 3 runs (64 to 216 atoms): 43 to 668 s each on 16 vCPUs (AMD EPYC, AMD EPYC 9R45, Intel Xeon 6975P-C).", "PBEsol residual resistivity in our DFT code (216 atoms): 395 s on 16 vCPUs (AMD EPYC).", "RPBE residual resistivity in our DFT code (216 atoms): 921 s on 16 vCPUs (Intel Xeon).", "LAK stresses of the perfect crystal, for its volume, in our DFT code (1 atoms): 7 s on 8 vCPUs (AMD EPYC).", "LAK residual resistivity in our DFT code (216 atoms): 998 s on 16 vCPUs (AMD EPYC 9755).", "r²SCAN single point on the perfect supercell in our DFT code, 2 runs (64 to 216 atoms): 8 to 53 s each on 16 vCPUs (AMD EPYC).", "PBEsol single point on the perfect supercell in our DFT code (216 atoms): 42 s on 16 vCPUs (AMD EPYC).", "RPBE single point on the perfect supercell in our DFT code (216 atoms): 40 s on 16 vCPUs (AMD EPYC).", "r²SCAN stresses of the perfect crystal, for its volume, in our DFT code (1 atoms): 9 s on 8 vCPUs (AMD EPYC)."]}